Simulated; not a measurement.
{"formula": "Sr2ZnSbAs", "space_group": "Cmc2_1", "property": "relaxed structure and formation energy", "method": {"name": "r²SCAN+rVV10", "program": "dft"}, "notes": ["The values with spin–orbit coupling rest on a further run, with no atom moved. All the others leave it out.", "The hull is built from a list of measured and predicted phases of these elements, in the same method. Most of those were relaxed by a learned potential and then loosely by DFT, which in a few left the potential's cell as it was.", "A label such as Sr1 counts that element's sites, in the structure's order.", "Our list of phases has no other structure of this formula, so none was compared."], "caution": "Some of these results are doubtful; see the notes after them.", "values": {"formation_energy_eV_per_atom": -1.085, "energy_above_hull_meV_per_atom": 2, "cohesive_energy_eV_per_atom": 3.37, "band_gap_eV": 0.42, "gap_is_direct": false, "least_direct_gap_eV": 1.08, "density_g_per_cm3": 4.9, "volume_Å3_per_atom": 29.65, "magnetic_order": "none", "formation_energy_with_spin_orbit_eV_per_atom": -1.085, "band_gap_with_spin_orbit_eV": 0.37, "least_direct_gap_with_spin_orbit_eV": 1.03, "dimensions_of_bonding": 3, "is_polar": true, "nearest_neighbours_Å": {"Zn–As": 2.43, "Zn–Sb": 2.63, "Sr–As": 3.16}, "neighbours": {"Sr1": "4 As (2 at 3.16 and 2 at 3.18 Å) and 1 Sb at 3.37 Å [SrAs₄, all to one side, with angles of 88, 89, 91 and 169°; 1 more Sb at 3.76 Å]", "Sr2": "2 As at 3.17 Å, 4 Sb (2 at 3.40, 1 at 3.67 and 1 at 3.68 Å) and 3 Zn (2 at 3.51 and 1 at 3.55 Å)", "Zn": "1 As at 2.43 Å and 2 Sb at 2.63 Å", "Sb": "2 Zn at 2.63 Å (114° apart) and 6 Sr at 3.37 to 3.76 Å", "As": "1 Zn at 2.43 Å and 6 Sr (2 at 3.16, 2 at 3.17 and 2 at 3.18 Å)"}, "shortest_distances_of_other_pairs_Å": {"Sr–Zn": 3.42, "Sr–Sr": 3.66}, "lowest_mixture_of_other_formulas": [{"formula": "Sr2ZnAs2", "space_group": "Ibam", "share_of_atoms": 0.5, "formation_energy_eV_per_atom": -1.158, "structure_is_by_analogy": true}, {"formula": "Sr2ZnSb2", "space_group": "Ibam", "share_of_atoms": 0.5, "formation_energy_eV_per_atom": -1.017, "structure_is_by_analogy": true}], "energy_above_that_mixture_meV_per_atom": 2}, "structure": {"cell": {"a": 4.413, "b": 18.489, "c": 7.269}, "sites": [["Sr", "4a", 0, 0.0122, 0], ["Sr", "4a", 0, 0.1946, 0.2498], ["Zn", "4a", 0, 0.3747, 0.0809], ["Sb", "4a", 0, 0.1657, 0.7495], ["As", "4a", 0, 0.4281, 0.7752]], "relaxed_in": "r²SCAN+rVV10", "before_relaxation": {"source": "a calculated one from the Open Quantum Materials Database", "space_group": "Cmc2_1", "cell": {"a": 4.524, "b": 17.805, "c": 7.399}, "sites": [["Sr", "4a", 0, 0.0209, 0], ["Sr", "4a", 0, 0.1949, 0.2885], ["Zn", "4a", 0, 0.4061, 0.1387], ["Sb", "4a", 0, 0.1675, 0.7441], ["As", "4a", 0, 0.4382, 0.7881]]}}, "notes_on_the_results": {"notes": ["DFT reaches this structure both by itself and after a learned potential has taken the relaxation's first steps. No distortion of lower symmetry was looked for, except any that an order of spins or orbitals brings, so the crystal may be unstable against one.", "With a gap as narrow as this crystal's, r²SCAN+rVV10 can put the wrong valley lowest, as it does in Ge.", "The crystal's relaxation moved far from the starting structure.", "Through its 4 As, Sr1 shares edges with 6 Sr, and corners with 8 Sr (Sr–As–Sr 130 to 150°). Through its 2 As, Sr2 shares edges with 2 Sr, and corners with 6 Sr (Sr–As–Sr 88 to 150°). That count leaves out Zn and Sb.", "The formation energy is relative to fcc Sr (ferromagnetic in r²SCAN+rVV10, unlike the real metal; the moments lower that metal by about 8 meV per Sr atom), hcp Zn, rhombohedral Sb and grey As.", "No moments survive from a start with parallel spins.", "The band gap is indirect, from Γ to a point near k = (0.48, 0.02, 0). The least direct gap lies at a point near k = (0, 0.19, 0). Here k is in the reciprocal axes of the conventional cell.", "In r²SCAN+rVV10, a gap as narrow as this crystal's is often half the real one, or less."], "on_the_method": {"known_error": "On compounds with a large volume per atom in our tests, it missed measured formation enthalpies by 0.06 eV per atom and volumes by 1.7% on average. Its competing phases and elements may have used any of our builds. Put on one zero, their energies agreed within 0.13 meV per atom in nine of ten, but about one magnetic run in fifty ended in another state."}}, "run_times": {"relaxation_and_ground_state": ["The learned potential PET-MAD, first guess at the structure, which DFT may not use (10 atoms): 11 s on 4 vCPUs (AMD EPYC).", "r²SCAN+rVV10 single point, 6 runs (10 atoms): from 10 s (48 k-points) to 25 s (160 k-points) on 4 vCPUs (AMD EPYC), summing to 1.9 min.", "r²SCAN+rVV10 relaxation (10 atoms, 60 k-points, 5 steps): 11 s on 16 vCPUs (AMD EPYC).", "r²SCAN+rVV10 relaxation (10 atoms, 36 k-points, 8 steps): 25 s on 4 vCPUs (AMD EPYC).", "r²SCAN+rVV10 single point with band energies, 3 runs (10 atoms, 120 k-points): from 9 s (bands at 25 k-points) to 18 s (bands at 102 k-points) on 16 vCPUs (AMD EPYC), summing to 38 s.", "r²SCAN+rVV10 single point with band energies (10 atoms, 120 k-points, bands at 11 k-points): 17 s on 4 vCPUs (AMD EPYC).", "r²SCAN+rVV10+SOC single point with band energies (10 atoms, 48 k-points, bands at 13 k-points): 20 s on 16 vCPUs (AMD EPYC).", "Together these used 29 vCPU-minutes."]}}